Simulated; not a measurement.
{"formula": "TiNb5C4", "space_group": "C2/m", "property": "surface energy and work function", "of": {"face": "(2 0 -1)", "termination": "1.5 Nb (out of 2 Nb), with 2 C at 1.26 Å beneath it as cut"}, "method": {"name": "r²SCAN on a slab", "program": "dft", "known_error": "In our r²SCAN tests, work functions were 0.2 eV too low on average and up to 0.7 (37 faces of 16 crystals), and five elements' mean surface energies within 21% of measurement; compounds' are untested."}, "notes": ["The surface stress is rough: in our test on one face of a metal, it went from 0.8 to 1.9 N/m with the mesh and the thickness.", "The cut shares one plane's atoms unevenly between the two sides, and a face that ends in a whole plane can have very different values.", "The cut breaks 51.8 Nb–Nb (3.08 to 3.24 Å), 15.9 Nb–C (2.21 to 2.26 Å) and 4.0 Ti–Nb (3.12 Å) bonds per nm², for the two new faces together.", "The slab is bare and stoichiometric. A learned potential (PET-OMat) chose its cut and starting positions, from which r²SCAN relaxed it. A reconstruction may have been missed, and no other thickness was tried."], "structure": {"cell": {"a": 13.643, "b": 3.117, "c": 6.23, "beta": 103.93}, "sites": [["Ti", "2a", 0, 0, 0], ["Nb", "2c", 0, 0, 0.5], ["Nb", "4i", 0.3346, 0, 0.6752], ["Nb", "4i", 0.3356, 0, 0.1557], ["C", "4i", 0.1654, 0, 0.0855], ["C", "4i", 0.497, 0, 0.7507]], "relaxed_in": "r²SCAN", "starting_structure": "a calculated one from the Alexandria database", "slab": {"atoms": 60, "thickness_A": 15.4, "surface_cell": {"a": 6.23, "b": 8.2, "gamma": 79.0}}}, "values": {"surface_energy_J_per_m2": 3.15, "work_function_eV": 3.54, "tensile_surface_stress_averaged_over_directions_N_per_m": 2.5, "outer_atoms_move_out_from_slab_middle_A": {"Nb": {"least": -0.28, "greatest": -0.07}}}, "ground_state": {"method": "r²SCAN", "program": "dft", "energy_above_hull_meV_per_atom": 46, "magnetic_order": "none"}, "run_times": {"this_property": ["The learned potential PET-OMat, first guess at the structure, which DFT may not use (10 atoms): 10 s on 4 vCPUs (AMD EPYC).", "The learned potential PET-OMat, screening and relaxations of candidate slabs, 3 runs (at most 112 atoms): from 82 s (1 face) to 3.1 min (17 faces) on 16 vCPUs, summing to 6.0 min.", "r²SCAN relaxation in a fixed cell (20 atoms, 72 k-points, cell with vacuum, 5 steps): 2.1 min on 4 vCPUs (AMD EPYC 7R43).", "r²SCAN single point, 2 runs (20 atoms): 3 s (162 k-points, cell with vacuum) and 5 s (792 k-points) on one H100 GPU.", "r²SCAN single point (10 atoms, 1,620 k-points): 83 s on 4 vCPUs (Intel Xeon Platinum 8488C).", "r²SCAN relaxation in a fixed cell, 3 runs (cell with vacuum): from 76 s (30 atoms, 72 k-points, 6 steps) to 2.6 min (60 atoms, 30 k-points, 8 steps) on 16 vCPUs (AMD EPYC), summing to 5.6 min.", "r²SCAN single point, 5 runs: from 34 s (10 atoms, 1,584 k-points) to 2.1 min (60 atoms, 72 k-points, cell with vacuum) on 16 vCPUs (AMD EPYC), summing to 6.3 min.", "Together these used 5.0 vCPU-hours and 8 s of an H100.", "These runs were for 4 cuts of its faces together."]}}